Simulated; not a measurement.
{"formula": "AgBr2Cl", "space_group": "Cm", "property": "band gap", "method": {"name": "HSE06, without phonons or spin–orbit coupling, but for the values that name the coupling", "program": "dft", "known_error": "In our tests on 80 compounds of Cu or Ag, HSE06 missed the measured gap by 0.35 eV on average, and was usually too narrow."}, "notes": ["Coordinates of k are in the reciprocal axes of the conventional cell."], "structure": {"cell": {"a": 7.114, "b": 3.987, "c": 7.461, "beta": 91.89}, "sites": [["Ag", "2a", 0, 0, 0], ["Br", "2a", 0.334, 0, 0.2246], ["Br", "2a", 0.4964, 0, 0.5201], ["Cl", "2a", 0.6651, 0, 0.8336]], "relaxed_in": "r²SCAN+rVV10", "starting_structure": "a calculated one from the Alexandria database"}, "values": {"band_gap_eV": 1.71, "gap_type": "indirect", "valence_top_at": "zone-boundary point k = (1, 0, −0.5)", "conduction_bottom_at": "zone-boundary point k = (1, 0, 0)", "least_direct_gap_eV": 1.86, "least_direct_gap_at": "zone-boundary point k = (0, 0, 0.5)", "band_gap_with_spin_orbit_eV": 1.7}, "ground_state": {"method": "r²SCAN+rVV10", "program": "dft", "energy_above_hull_meV_per_atom": 39, "band_gap_eV": 0.84, "magnetic_order": "none"}, "notes_on_the_results": {"notes": ["The gap with spin–orbit coupling is HSE06's, less the 0.01 eV that the coupling takes from the gap in r²SCAN on this structure."]}, "run_times": {"this_property": ["HSE06 single point with band energies (4 atoms, 144 k-points, bands at 6 k-points): 11 s on 16 vCPUs (Intel Xeon).", "r²SCAN single point, 2 runs (4 atoms): 13 s (96 k-points) and 26 s (360 k-points) on 4 vCPUs (Intel Xeon).", "r²SCAN single point with band energies, 3 runs (4 atoms, 243 k-points): from 8 s (bands at 22 k-points) to 35 s (bands at 325 k-points) on 4 vCPUs (Intel Xeon), summing to 60 s.", "r²SCAN+SOC single point with band energies (4 atoms, 144 k-points, with a search for the band edges over many further k-points): 15 s on 16 vCPUs (Intel Xeon).", "Together these used 14 vCPU-minutes.", "Of these, the runs added for a study of the band edges with spin–orbit coupling (methods run: r²SCAN, r²SCAN+SOC) used 11 vCPU-minutes.", "A calculation may also rest on runs that weren't added for it."]}}